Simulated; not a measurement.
{"formula": "MgCu2", "space_group": "Fd-3m", "property": "sound speeds, the Debye temperature, and rough estimates of the thermal conductivity", "method": {"name": "Christoffel's equation for sound, starting from the crystal as relaxed in vdW-DF2", "program": "VASP 6.6.1", "run_in": "vdW-DF2", "by_quantity": ["Debye temperature, longitudinal speed of sound, transverse speed of sound: vdW-DF2, from the elastic constants"], "in_general": "The elastic constants, from strained cells in the ground state's own method, give the speeds and the Debye temperature. Cahill's model gives the conductivity of a glass, and Slack's formula a rough one for the crystal, with no scattering calculated and the anharmonicity guessed from Poisson's ratio. In our test on 51 measured crystals, with r²SCAN's elastic constants, Slack's was typically off by a factor of 2.6, either way. The ground state's own program gives the stresses. Our own scripts fit the elastic constants to them, and apply the published formulas.", "as_run": ["The strained cells have a Gaussian smearing of 0.1 eV, on a k-mesh whose supercell is about 100 Å across."]}, "structure": {"origin_choice": 2, "cell": {"a": 7.214}, "sites": [["Mg", "8a", 0.125, 0.125, 0.125], ["Cu", "16d", 0.5, 0.5, 0.5]], "relaxed_in": "vdW-DF2", "starting_structure": "a measured one from the Crystallography Open Database"}, "values": {"longitudinal_sound_speed_of_a_polycrystal_in_km/s": 4.52, "shear_sound_speed_of_a_polycrystal_in_km/s": 2.23, "Debye_mean_of_the_sound_speeds_in_km/s": 2.49, "highest_sound_speed_in_any_direction_in_km/s": 4.7, "lowest_sound_speed_in_any_direction_in_km/s": 1.88, "acoustic_impedance_of_a_polycrystal_in_MRayl": 24.2, "Debye_temperature_from_the_elastic_constants_in_K": 296, "least_lattice_thermal_conductivity_at_300_K_by_Cahill's_model_in_W/(m_K)": 0.74, "lattice_thermal_conductivity_at_300_K_by_Slack's_formula_in_W/(m_K)": null}, "notes_on_the_results": {"notes": ["Sound, from the elastic constants by VASP's vdW-DF2: in a polycrystal 4.52 km/s lengthwise and 2.23 in shear, from a bulk modulus of 73.8 GPa, a shear modulus of 26.5 GPa and a density of 5.36 g/cm³. Its acoustic impedance is 24.2 MRayl.", "The three waves' speeds in km/s are 4.30, 2.50 and 2.50 along a. Over all directions they range from 1.88 to 4.70.", "Debye temperature: 296 K, from a mean speed of 2.49 km/s, which is over the single crystal's directions and weights the slowest waves most.", "Cahill's model gives 0.74 W/(m K) at 300 K for the conductivity that its lattice would have as a glass, which is roughly the least that it could have.", "In vdW-DF2 it is a metal, whose electrons carry and scatter heat, so Slack's estimate is left out.", "The strained cells have a Gaussian smearing of 0.1 eV, on a k-mesh whose supercell is about 100 Å across. A Gaussian smearing of 0.1 eV, as here, can hide a softness that comes from flat bands at the Fermi level, and this calculation tests neither that width nor its k-mesh."]}, "run_times": {"this_calculation": ["The learned potential PET-OMat, finite-difference Hessian to precondition DFT's relaxation, 2 runs (6 atoms): 6 to 7 s each on 4 vCPUs (AMD EPYC).", "VASP, vdW-DF2 relaxation in a fixed cell for the elastic constants, 2 runs (6 atoms, 20×20×20 k-mesh, 3 steps): 43 to 47 min each on 16 vCPUs.", "Together these used 24 vCPU-hours."]}}